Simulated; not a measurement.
{"formula": "YbCo2Ge2", "space_group": "I4/mmm", "property": "plasma frequency and Fermi velocity", "method": {"name": "r²SCAN", "program": "The DFT code and BoltzTraP2 26.3.1", "known_error": "In our tests on 28 metals, its plasma frequencies missed the measured ones by 13% in the median and were mostly too high, most of all in the magnets Fe and FeSn, at 1.7 and 2.6 times the measured."}, "notes": ["BoltzTraP2 interpolated the bands from 315 irreducible k-points. The sums over the Fermi surface are at 300 K, without spin–orbit coupling. The plasma frequency is Drude's, unscreened. All electrons are taken to have one mean free path λ, which isn't calculated. Correlations that make electrons heavier are left out.", "These are the figures of the magnetic order that is given, and can change much with that order.", "The remaining notes are on the crystal's structure and ground state.", "r²SCAN binds trivalent Yb too weakly, by about 0.6 eV for each Yb atom beyond its usual error, and divalent YbCl₂ by 0.4, in our tests against measurement. It also puts Yb's filled 4f levels too high, which narrows the gap of a compound of divalent Yb or closes it."], "caution": "The crystal's structure or ground state is in some doubt; see the notes after the results.", "structure": {"cell": {"a": 3.917, "c": 10.126}, "sites": [["Yb", "2a", 0, 0, 0], ["Co", "4d", 0, 0.5, 0.25], ["Ge", "4e", 0, 0, 0.371]], "relaxed_in": "r²SCAN", "starting_structure": "a calculated one from the Materials Project"}, "values": {"plasma_frequency_eV": 3.1, "rms_fermi_velocity_1e5_m_per_s": 3.11, "resistivity_times_mean_free_path_1e-16_ohm_m2": 16.8, "lowest_plasma_frequency_eV": 2.91, "highest_plasma_frequency_eV": 3.43, "resistivity_times_mean_free_path_along_best_axis_1e-16_ohm_m2": 14.2, "resistivity_times_mean_free_path_along_worst_axis_1e-16_ohm_m2": 18.4, "spin_polarisation_of_current_percent": 9}, "ground_state": {"method": "r²SCAN", "program": "dft", "energy_above_hull_meV_per_atom": 0, "magnetic_order": "ferrimagnetic", "kind_of_order_is_decided_in_this_method": false}, "notes_on_the_results": {"notes": ["The plasma frequency is 2.91 eV in the ab plane and 3.43 along c, with a root mean square of 3.10.", "The resistivity times λ is 18.4 × 10⁻¹⁶ Ω m² in the ab plane and 14.2 along c, with a harmonic mean of 16.8.", "The mean plasma frequency is 2.29 eV for the majority spin and 2.08 eV for the minority spin, which add in squares. In these sums the two spins have 0.26 and 0.33 states per eV and atom, with root-mean-square velocities of 3.46 and 2.80 × 10⁵ m/s. With one relaxation time, the current's spin polarisation is 9%, in favour of the majority spin.", "The remaining notes are on the crystal's structure and ground state.", "The magnetic order is undecided, since the lowest states are too close to rank with confidence. DFT often gives a metal weak moments that the real one lacks, so this one's may not be real.", "Spin–orbit coupling takes the ground state's density of states at the Fermi level from 0.62 to 1.32 per eV per atom. So large a change may come from a sharp peak, and is then unreliable."]}, "run_times": {"this_property": ["r²SCAN single point with band energies, 5 runs (10 atoms, 600 k-points, spin-polarised): from 64 s (bands at 56 k-points) to 81 s (bands at 320 k-points) on 16 vCPUs (AMD EPYC), summing to 6.2 min.", "BoltzTraP2, band interpolation and Boltzmann transport, 3 runs (10 atoms, 39 bands): from 9 s (56 irreducible k-points) to 15 s (315 irreducible k-points) on 4 vCPUs (AMD EPYC), summing to 33 s.", "Together these used 1.7 vCPU-hours."]}}